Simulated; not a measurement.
{"title": "Diffusion of Ni through Mo₃Al, by Mo vacancies", "series": ["Guests in Mo₃Al, on the Mo site", "Ni in intermetallic compounds, on a host atom's site"], "method": "Plane-wave PAW DFT in our DFT code, in a neutral periodic cell of the ideal crystal, of fixed size, at 0 K, with no zero-point energy or spin–orbit coupling. The learned potential PET-MAD-S 1.6 proposed starting structures, and gives none of the values. r²SCAN relaxed them with quicker settings: a 2×2×2 k-mesh, a smearing of 0.2 eV, coarser grids, larger cores for a host's late metals, and plane waves that fade out around 390 eV. r²SCAN's energies are single points at those structures, on a 5×5×5 mesh (interpolated from a coarser one) with that cutoff at 510 eV and a search for lower electronic and magnetic states, and are extrapolated from a smearing of 0.1 eV to none. PBEsol, RPBE and optB86b-vdW gave single points on the coarse mesh, with spin only where r²SCAN has moments and with those structures stretched to each one's own lattice, and take r²SCAN's correction for the mesh.", "search": "The potential found 11 forms and tried 67 paths between them. r²SCAN then made 12 relaxations, screened the saddles that could matter by single points, and made 3 climbing-image elastic bands, from bent starts. No saddle's vibrations were calculated. The search allows one vacancy, within 4.7 Å of the guest, and at most one host atom on a wrong site, so it leaves out clusters of vacancies. This is diffusion through the perfect lattice, while in a real film grain boundaries are often much faster.", "definitions": "The migration barrier is the highest saddle of the lowest path found on which the guest can travel without end, over the defect's lowest form. The pair has to travel as a whole, so the vacancy must also get round the guest, or leave it and come back. A binding energy is positive where the two attract. The activation energies are the highest saddle over the lone guest on its site, with and without the cost of making the vacancy, and hold at low temperature while few guests are paired. But where a vacancy costs less than the binding energy, most guests on these sites are paired in equilibrium, so the one with equilibrium vacancies counts from the pair, and equals the migration barrier. Clusters aren't allowed for. A guest that prefers another sort of site has to pay that difference too. A removed host atom goes to a reservoir at either of two limits. Each is where the host meets that pure element (body-centred cubic Mo; face-centred cubic Al) or, if that comes first, where the other element's vacancies cost nothing. Each method has its own limits, which are named as in r²SCAN. These are outer bounds, which ignore antisites, the host's other compounds and any that the guest would form. A relaxation volume is by how much the defect would swell a free crystal, and directions are on the conventional cell's three axes.", "known_errors": "Against measurements, the main method's activation energies with equilibrium vacancies, taken at a pure element's chemical potential or midway between the two and not at these records' narrower limits, were 51% off on average (2.25 eV, and at worst 101% too high, for Mo in MoSi₂) for 10 cases in TiC, ZrC, NbC, NiAl, MoSi₂, TiSi₂, CoSi₂ and TiN, and 9 were too high. That misses our mark for the values. The other functionals erred alike. The cell's size and the search's limits explain a part. The rest, which wasn't tested, is probably that real samples are off stoichiometry, and diffuse by clusters of defects or along boundaries. So diffusion in a real film may be many decades faster. The barrier wasn't checked apart from the other terms. In tests, a final mesh 1.6 times as dense moved 9 barriers by 0.01 eV on average (0.4% of their size, and 0.03 eV at most), and 21 vacancies' formation energies by 0.03 eV on average (1.4% of their size, and 0.13 eV at most). Cells of twice the size moved 14 barriers by 0.09 eV on average (3.0% of their size, and 0.39 eV at most), and 12 vacancies' formation energies by 0.07 eV on average (2.3% of their size, and 0.29 eV at most). VASP in our DFT code's place moved 7 barriers by 0.01 eV on average (0.3% of their size, and 0.02 eV at most), and 4 vacancies' formation energies by 0.01 eV on average (0.3% of their size, and 0.02 eV at most). The search can miss a lower path or form. Of 53 routes that a test searched again, twice as hard and with other potentials, 4 ended with a saddle or a resting form over 0.1 eV lower, and 2 with one that much higher, by up to 23% of the barrier. Binding energies are less sure in proportion. The denser mesh moved 7 of them by 0.03 eV on average (9% of their size, and 0.06 eV at most), and the larger cells moved 10 by 0.04 eV (10%, and 0.14 eV at most).", "doubts": ["Some of these results are doubtful; see the notes after them."], "host": {"name": "Mo₃Al", "structure": "Cr₃Si type (A15)", "space_group": "Pm-3n (223)", "r²SCAN lattice constants, Å": [4.947, 4.947, 4.947], "r²SCAN bulk modulus, GPa": 235, "supercell": "128 sites, at least 13.99 Å from their images", "formation energy, eV per atom": {"r²SCAN": -0.26, "PBEsol": -0.24, "RPBE": -0.23, "optB86b-vdW": -0.23}, "r²SCAN mean Bader charges, e": {"Mo": -0.39, "Al": 1.17}, "r²SCAN chemical potentials, in eV from the pure elements'": {"Mo-rich": {"Mo": 0.0, "Al": -1.03}, "Al-rich": {"Mo": -0.34, "Al": 0.0}}}, "values": {"migration barrier, eV": {"r²SCAN": 2.93, "PBEsol": 2.94, "RPBE": 2.75, "optB86b-vdW": 2.82}, "vacancy's formation energy, eV": {"against pure Mo": {"r²SCAN": 3.36, "PBEsol": 3.35, "RPBE": 3.05, "optB86b-vdW": 3.2}, "Mo-rich": {"r²SCAN": 3.36, "PBEsol": 3.35, "RPBE": 3.05, "optB86b-vdW": 3.2}, "Al-rich": {"r²SCAN": 3.02, "PBEsol": 3.03, "RPBE": 2.74, "optB86b-vdW": 2.9}}, "activation energy with equilibrium vacancies, eV": {"Mo-rich": {"r²SCAN": 5.78, "PBEsol": 5.74, "RPBE": 5.29, "optB86b-vdW": 5.49}, "Al-rich": {"r²SCAN": 5.43, "PBEsol": 5.42, "RPBE": 4.98, "optB86b-vdW": 5.19}}, "binding energy of the lowest pair, eV": {"r²SCAN": 0.52, "PBEsol": 0.54, "RPBE": 0.51, "optB86b-vdW": 0.53}, "activation energy at a fixed concentration of vacancies, eV": {"r²SCAN": 2.41, "PBEsol": 2.39, "RPBE": 2.24, "optB86b-vdW": 2.29}, "r²SCAN binding energy of a pair 4.63 Å apart, partly with the quicker settings, eV": 0.02, "the path's highest hop that moves the guest": {"in which": "the guest moves 3.26 Å", "its top over the lowest pair, eV": {"r²SCAN": 1.91, "PBEsol": 1.93, "RPBE": 1.77, "optB86b-vdW": 1.82}}, "directions": "That barrier is for travel along [0 1 0] or any equivalent. A vacancy that goes further than 4.7 Å from the guest wasn't tried, and might open more directions at that barrier.", "migration barrier in all three dimensions (an upper bound), eV": {"r²SCAN": 3.09, "PBEsol": 3.12, "RPBE": 2.93, "optB86b-vdW": 2.98}, "agreement": "r²SCAN, PBEsol, RPBE and optB86b-vdW put the migration barrier from 2.75 to 2.94 eV, a spread of 6% of r²SCAN's value."}, "rates": {"about": "Each is log₁₀ of a rate in s⁻¹, as ν exp(−E/kT) with that functional's energy. ν is 3.9 THz, the frequency in a sine-shaped well of the limiting hop's r²SCAN height, length and mass. That leaves out the entropy and the number of equivalent hops, which can add two or more decades, and an error of 0.1 eV is 0.75 decades at 400 °C.", "one pair's passages over the highest saddle": {"100 °C": {"r²SCAN": -27.0, "PBEsol": -27.1, "RPBE": -24.6, "optB86b-vdW": -25.5}, "400 °C": {"r²SCAN": -9.4, "PBEsol": -9.4, "RPBE": -8.0, "optB86b-vdW": -8.5}, "800 °C": {"r²SCAN": -1.2, "PBEsol": -1.2, "RPBE": -0.3, "optB86b-vdW": -0.7}}}, "the lowest form, in r²SCAN": {"form": "The guest is on a site of Mo, 0.05 Å from its centre. Empty site: Mo (2.4 Å from the guest).", "guest's nearest atoms' distances, Å": {"Mo": [2.51, 3.03, 3.03, 3.04, 3.04, 3.04, 3.05, 3.05, 3.05], "Al": [2.61, 2.61, 2.74, 2.74]}, "guest's Bader charge, e": -0.65, "guest's Bader volume, Å³": 16.4, "guest's moment, μB": 0.0, "relaxation volume, Å³": -7.0, "atoms around the guest (x y z from it, Å)": "Mo 2.51 0.00 0.01; Al -1.23 0.00 -2.30; Al -1.23 0.00 2.31; Al 1.26 2.43 0.00; Al 1.26 -2.43 0.00; Mo 1.27 -1.23 -2.46; Mo 1.27 1.23 -2.46; Mo 1.28 -1.23 2.47; Mo 1.28 1.23 2.47; Mo -1.18 2.53 -1.22; Mo -1.18 2.53 1.23; Mo -1.18 -2.53 1.23; Mo -1.18 -2.53 -1.22"}, "the highest saddle, in r²SCAN": {"on a hop in which": "an atom of Mo moves 3.11 Å", "that atom's nearest atoms' distances, Å": {"Mo": [2.33, 2.8], "Ni": [2.4], "Al": [2.49, 2.59]}, "guest's nearest atoms' distances, Å": {"Mo": [2.4, 2.5, 2.73, 2.75, 2.89, 2.92], "Al": [2.46, 2.62, 2.9, 3.05]}, "guest's moment, μB": 0.0, "relaxation volume, Å³": -4.0, "atoms around the guest (x y z from it, Å)": "Mo -1.68 -1.61 -0.59; Al 1.28 2.10 -0.01; Mo 2.47 -0.40 -0.01; Al -1.24 -0.43 2.26; Mo -1.19 2.14 1.22; Mo -1.20 2.14 -1.26; Mo 1.25 0.85 2.46; Al -1.19 -0.27 -2.63; Mo 1.27 0.87 -2.49; Al 1.12 -2.83 -0.05; Mo 1.24 -1.62 2.43; Mo 1.22 -1.60 -2.47"}, "path": {"about": "Energies here are r²SCAN's with the quicker settings, over form A, which is the lowest with the final ones. These hops can be repeated without end, and each round advances the guest by 2.47 Å along [0 1 0] on average.", "forms": {"A": {"energy, eV": 0.0, "form": "The guest is on a site of Mo, 0.05 Å from its centre. Empty site: Mo (2.4 Å from the guest)."}, "B": {"energy, eV": 0.06, "form": "The guest is on a site of Mo, 0.13 Å from its centre. Empty site: Mo (3.1 Å from the guest)."}}, "hops": [{"from": "A", "to": "B", "in which": "an atom of Mo moves 3.11 Å", "top, eV": 2.93}, {"from": "B", "to": "B", "in which": "the guest moves 3.26 Å", "top, eV": 1.94}, {"from": "B", "to": "A", "in which": "an atom of Mo moves 3.11 Å", "top, eV": 2.93}]}, "notes_on_the_results": {"doubts": ["A host atom's hop limits the path, and atoms can take wrong sites well under its top. Cycles with two host atoms on wrong sites weren't tried, so the barrier is an upper bound."]}, "run_times": ["r²SCAN relaxation of the perfect supercell, in our DFT code (128 atoms): 73 s on 16 vCPUs (AMD EPYC).", "r²SCAN single points at the full cutoff, on the fine mesh with a search for lower electronic states, and on the coarse mesh, in our DFT code, 8 runs (127 to 128 atoms): 44 to 60 s each on one H100.", "single points in PBEsol, RPBE, optB86b-vdW, in our DFT code, 4 runs (127 to 128 atoms): 13 to 41 s each on one H100.", "relaxations of a reference crystal or molecule in each functional, in our DFT code, 8 runs (1 to 8 atoms): 6 to 29 s each on 8 vCPUs (AMD EPYC, Intel Xeon).", "a search for forms and paths with the learned potential PET-MAD-S 1.6, which only proposes structures (127 atoms): 927 s on 8 vCPUs (Intel Xeon).", "a stretch of the search for the lowest path, which is many r²SCAN relaxations and elastic bands, in our DFT code (127 atoms): 130 s on one H100.", "a search for single sites' forms with the learned potential PET-MAD-S 1.6, which only proposes structures, 2 runs (127 to 128 atoms): 79 to 300 s each on 4 vCPUs (AMD EPYC, Intel Xeon).", "r²SCAN relaxations of one site, in our DFT code, 2 runs (127 to 128 atoms): 239 to 373 s each on 8 vCPUs (AMD EPYC, AMD EPYC 9755)."]}